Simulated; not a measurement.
{"formula": "BaYGa2", "space_group": "P4/mmm", "property": "electric field gradients and quadrupole couplings", "method": {"name": "r²SCAN", "program": "dft", "known_error": "In our tests on 74 crystals, 83 quadrupole couplings of various elements lay typically 10% from the measured ones, and within 25% four times in five, though small ones can be far off."}, "notes": ["The gradients are for atoms at rest. Vzz is the tensor's principal value of largest size. A coupling is the size of eQVzz/h, for the isotope's tabulated quadrupole moment Q (Stone, IAEA, INDC(NDS)-0833, 2021)."], "caution": "Some of these results are doubtful; see the notes after them.", "values": {"sites": {"Ba": {"Vzz_1e21_V_per_m2": -8.53, "asymmetry": 0.0, "isotope": "137Ba", "quadrupole_coupling_size_MHz": 48.7, "highest_NQR_line_MHz": 24.3}, "Y": {"Vzz_1e21_V_per_m2": 8.51, "asymmetry": 0.0}, "Ga": {"Vzz_1e21_V_per_m2": -0.23, "asymmetry": 0.0, "Vzz_axis": "along c (towards a neighbouring Ga)", "isotope": "69Ga", "quadrupole_coupling_size_MHz": 0.94, "highest_NQR_line_MHz": 0.47}}}, "structure": {"cell": {"a": 3.831, "c": 7.569}, "sites": [["Ba", "1a", 0, 0, 0], ["Y", "1b", 0, 0, 0.5], ["Ga", "2h", 0.5, 0.5, 0.3087]], "relaxed_in": "r²SCAN", "starting_structure": "a calculated one from the Alexandria database"}, "ground_state": {"method": "r²SCAN", "program": "dft", "energy_above_hull_meV_per_atom": 94, "magnetic_order": "none"}, "notes_on_the_results": {"notes": ["At Ga, a coarser mesh of k-points changes the gradient by 10%.", "By Löwdin's projections, Ga's p orbital along the axis of Vzz holds 0.72 electrons, and the two across it 0.76 each on average. These counts move charge from anions to cations, so they compare only between sites with like neighbours, and to about 0.03 electron. In our tests an imbalance of under 0.2 electron followed the gradient poorly.", "At Ba and Y, a coarser mesh of k-points may change the gradient by up to a quarter, or by 0.04 × 10²¹ V/m² where it is small."]}, "run_times": {"this_property": ["r²SCAN single point with electric field gradients (4 atoms, 8,820 k-points): 15 s on 16 vCPUs (AMD EPYC).", "r²SCAN single point with electric field gradients (4 atoms, 3,584 k-points): 27 s on 4 vCPUs (AMD EPYC).", "r²SCAN single point (4 atoms, 1,960 k-points): 18 s on 4 vCPUs (AMD EPYC).", "Together these used 7.0 vCPU-minutes."]}}